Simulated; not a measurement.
{"formula": "Ca2Fe2O5", "space_group": "Pnma", "property": "the thermal expansion, the Grüneisen parameter, and the volume and bulk modulus when warm", "method": {"name": "quasi-harmonic phonons, starting from the crystal as relaxed in r²SCAN+U (U = 2.5 eV on Fe)", "program": "The DFT code; the learned potential PET-OMat", "settings": {"functional": "PBEsol", "axes": false}, "run_in": "PBEsol", "by_quantity": ["bulk modulus: PBEsol, Reuss's bound at 300 K, on the crystal relaxed again in that", "Grüneisen parameter: PBEsol, quasi-harmonic to first order, at 300 K, on the crystal relaxed again in that", "heat capacity: PBEsol, quasi-harmonic to first order, at constant pressure, with the electrons' part, if any, at 300 K, on the crystal relaxed again in that", "linear thermal expansion: PBEsol, quasi-harmonic to first order, at 300 K, on the crystal relaxed again in that; a mean over directions", "mean linear thermal expansion: PBEsol, quasi-harmonic to first order, on the crystal relaxed again in that; a mean over directions"], "in_general": "Phonons at a few wavevectors are calculated with the crystal pulled and pushed, after relaxing it in the chosen functional. Grüneisen's relation gives the expansion, at the volume of 0 K. Further anharmonicity and magnetic disorder are left out. For 50 simple crystals at 300 K, PBEsol and r²SCAN were typically 5–10% off measurement, and one time in ten a quarter off (Adachi, 2009; Corruccini and Gniewek, 1961; others). The DFT code gives the forces and stresses. Our own scripts take the compliance and the phonons by finite differences, and sum over the modes. Learned potentials, on structures that they relaxed, usually guide the choice of wavevectors and swelling.", "caveats": ["Learned potentials only chose its wavevectors and screened its stability.", "Here the full approximation takes each frequency as a straight line in the strain. In our test on seven cubic crystals, a fifth to a third of its rise over the first-order value came from that simplification.", "This first-order formula was chosen here over the full quasi-harmonic one because it matched measured expansions better, and this crystal may have been among those compared."]}, "structure": {"cell": {"a": 5.449, "b": 14.689, "c": 5.593}, "sites": [["Ca", "8d", 0.0283, 0.1084, 0.4786], ["Fe", "4a", 0, 0, 0], ["Fe", "4c", 0.054, 0.25, 0.9362], ["O", "4c", 0.4002, 0.25, 0.8723], ["O", "8d", 0.0299, 0.6406, 0.9229], ["O", "8d", 0.2284, 0.5179, 0.2715]], "relaxed_in": "r²SCAN+U (U = 2.5 eV on Fe)", "starting_structure": "a measured one from the Crystallography Open Database"}, "values": {"mean_linear_thermal_expansion_at_300_K_by_PBEsol_in_10⁻⁶/K": 10.6, "mean_linear_thermal_expansion_from_300_to_1000_K_by_PBEsol_in_10⁻⁶/K": 11.3, "mean_Grüneisen_parameter_at_300_K_by_PBEsol": 1.34, "thermal_pressure_coefficient_at_300_K_by_PBEsol_in_MPa/K": 3.82, "Reuss_bulk_modulus_at_300_K_by_PBEsol_in_GPa": "118.9 (and 122.6 at 0 K without vibrations)", "heat_capacity_at_constant_pressure_at_300_K_by_PBEsol_in_J/(K·mol_of_atoms)": 21.0, "volume_at_300_K_with_vibrations_by_PBEsol_in_Å³_per_atom": "12.21 (and 12.05 without them)", "mean_linear_thermal_expansion_at_300_K_in_the_full_quasi-harmonic_approximation_by_PBEsol_in_10⁻⁶/K": 11.2, "share_of_the_positive_part_of_the_expansion_at_300_K_that_modes_with_a_negative_Grüneisen_parameter_cancel_by_PBEsol_in_%": 0}, "notes_on_the_results": {"notes": ["Thermal expansion, quasi-harmonic to first order, in the DFT code with PBEsol, after relaxing the crystal again in that method, to 12.05 Å³ per atom. Its largest moment there is 3.38 μB, where r²SCAN+U gave 3.89. The phonons are frozen waves at one special wavevector, in a supercell of 72 atoms, with the crystal pulled and pushed by up to 0.8%. The wavevectors were chosen by the learned potential PET-OMat, which gives 10.4 × 10⁻⁶/K for the mean coefficient, on a structure that the potential relaxed and DFT didn't. In our tests on smaller cells such a set typically missed a denser one's mean coefficient by 1%, and one time in ten by 4%.", "At 300 K the mean linear coefficient is 10.6 × 10⁻⁶/K. The mean coefficient is 5.6 at 100 K, 9.1 at 200 K, 11.2 at 400 K, 11.4 at 500 K, 11.5 at 700 K, 11.2 at 1000 K and 10.9 at 1300 K, and averages 11.3 from 300 to 1000 K. The modes and the stiffness are kept as at 0 K, so a real crystal's coefficient usually rises further when hot.", "At 300 K the coefficient is the mean Grüneisen parameter, 1.34, times the heat capacity, 2.84 J/(K cm³), over three times the bulk modulus, 120.5 GPa by Reuss's bound, all at the volume that zero-point motion gives at 0 K. The first two multiply to the thermal pressure coefficient, by which the pressure rises at fixed volume: 3.82 MPa/K. The full quasi-harmonic approximation, which lets the crystal soften as it swells, gives 11.2 × 10⁻⁶/K, which is no surer. Here the full approximation takes each frequency as a straight line in the strain. In our test on seven cubic crystals, a fifth to a third of its rise over the first-order value came from that simplification.", "The lowest third of the modes, at 136 cm⁻¹ on average and with 37% of their kinetic energy on Ca, have a Grüneisen parameter of 1.63, and add 4.9 × 10⁻⁶/K to the mean coefficient. For the middle third (271 cm⁻¹, 49% on O) those are 1.29 and 3.5, and for the highest (484 cm⁻¹, 87% on O) 1.24 and 2.5. In our test, a finer set of wavevectors typically moved such a parameter by under 0.1, but by up to 0.4, and a frequency by up to 6%. The electrons add −0.4 × 10⁻⁶/K to the mean coefficient. No mode at these wavevectors has a negative Grüneisen parameter.", "Zero-point motion changes the static crystal's volume by +0.74%, and warming to 300 K by a further +0.61%, which makes 12.21 Å³ per atom. That takes the bulk modulus from the static crystal's 122.6 GPa to 118.9. The heat capacity at 300 K is 20.7 J/(K·mol of atoms) at constant volume, and 21.0 at constant pressure. Of each, 0.1 is the electrons'.", "The calculated modes' frequencies follow, in cm⁻¹ at the volume of 0 K, with each one's Grüneisen parameter under an even pressure in brackets. At q = (0, 0, 1/2): 2 × 48 (9.68), 2 × 68 (1.91), 2 × 88 (1.98), 2 × 89 (0.03), 2 × 103 (0.62), 2 × 104 (0.63), 2 × 119 (1.18), 2 × 122 (1.22), 2 × 131 (0.85), 2 × 148 (2.78), 2 × 150 (0.39), 2 × 163 (1.42), 2 × 170 (0.78), 2 × 177 (1.30), 2 × 187 (0.74), 2 × 188 (1.51), 2 × 188 (0.56), 2 × 197 (1.42), 2 × 216 (1.44), 2 × 221 (1.56), 2 × 225 (1.42), 2 × 229 (2.15), 2 × 239 (2.19), 2 × 243 (1.11), 2 × 248 (0.53), 2 × 262 (0.49), 2 × 271 (0.87), 2 × 275 (1.78), 2 × 280 (1.61), 2 × 296 (1.45), 2 × 299 (0.91), 2 × 300 (0.76), 2 × 310 (0.91), 2 × 318 (0.89), 2 × 318 (1.89), 2 × 338 (1.13), 2 × 350 (1.97), 2 × 369 (0.85), 2 × 379 (1.73), 2 × 388 (1.17), 2 × 402 (1.33), 2 × 410 (0.88), 2 × 431 (0.79), 2 × 435 (1.57), 2 × 442 (2.10), 2 × 445 (1.59), 2 × 534 (1.06), 2 × 537 (0.88), 2 × 555 (1.06), 2 × 576 (0.73), 2 × 607 (1.23), 2 × 611 (0.86), 2 × 616 (0.86), 2 × 625 (1.01). Here q is in the reciprocal axes of the conventional cell.", "In DFT the crystal is stable at the wavevectors that were calculated, near the volume that zero-point motion gives it, and hasn't been tested elsewhere. The electrons are smeared by 0.25 eV, which can hide an instability that comes from states near the Fermi level. The crystal is stable throughout the zone in the learned potential PET-OMat, on a structure that the potential relaxed and DFT didn't. Left out are defects, melting and other changes of phase, and any anharmonicity beyond the modes' shift with strain. The spins keep their order at 0 K, so what its loss does to the volume, which makes Invar and other magnets shrink, is left out too."], "on_the_method": {"caveats": ["The wavevectors were chosen by the learned potential PET-OMat, which gives 10.4 × 10⁻⁶/K for the mean coefficient, on a structure that the potential relaxed and DFT didn't. In our tests on smaller cells such a set typically missed a denser one's mean coefficient by 1%, and one time in ten by 4%.", "For the middle third (271 cm⁻¹, 49% on O) those are 1.29 and 3.5, and for the highest (484 cm⁻¹, 87% on O) 1.24 and 2.5. In our test, a finer set of wavevectors typically moved such a parameter by under 0.1, but by up to 0.4, and a frequency by up to 6%."]}}, "run_times": {"this_calculation": ["PBEsol single point (36 atoms, 24 k-points, spin-polarised): 81 s on 4 vCPUs (Intel Xeon).", "PBEsol single point, 68 runs (spin-polarised): from 36 s (36 atoms, 100 k-points, 528 eV cutoff) to 18 min (72 atoms, 36 k-points, 528 eV cutoff) on 16 vCPUs, summing to 5.7 h.", "PBEsol relaxation (36 atoms, 50 k-points, spin-polarised, 7 steps): 2.9 min on 16 vCPUs (AMD EPYC).", "The learned potential PET-OMat, relaxation, and quasi-harmonic phonons in supercells (36-atom unit cell): 72 s on 16 vCPUs (Intel Xeon).", "Together these used 93 vCPU-hours."]}}